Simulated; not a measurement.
{"formula": "CaLaAuTe3", "space_group": "Cmcm", "property": "effective masses", "method": {"name": "r²SCAN+rVV10 without spin–orbit coupling or phonons, as the bare bands' conductivity masses, averaged over each edge's carriers at 300 K", "program": "The DFT code and BoltzTraP2 26.3.1", "known_error": "In our tests against HSE06 with spin–orbit coupling, r²SCAN's mean masses were 8% off for the electrons of 12 semiconductors and 13% off for the holes of nine, which were mostly too light."}, "notes": ["A carrier's mass is the harmonic mean over directions.", "The distance to the next band is the least at one k-point, among the states within 0.1 eV of the edge.", "Spin–orbit coupling on its heavy atoms can change the masses markedly.", "Coordinates of k are in the reciprocal axes of the conventional cell.", "The remaining notes are on the crystal's structure and ground state.", "Without spin–orbit coupling, a narrow gap in r²SCAN+rVV10 of a compound of Sb, Te, Hg or Tl can be too wide as well as too narrow.", "With spin–orbit coupling a gap in r²SCAN+rVV10 is usually too narrow, so it needn't be nearer the real one than the gap without."], "values": {"electron_mass_mₑ": 0.6, "electron_masses_by_direction_mₑ": {"along a": 0.4, "along b": 0.68, "along c": 0.99}, "electron_density_of_states_mass_mₑ": 0.9, "effective_density_of_conduction_states_at_300_K_per_cm3": 2.1e+19, "conduction_bottom_at": "near k = (0, 0.67, 0)", "distance_to_the_next_conduction_band_eV": 0.01, "hole_mass_mₑ": 0.74, "hole_masses_by_direction_mₑ": {"along c": 0.49, "along a": 0.73, "along b": 1.6}, "hole_density_of_states_mass_mₑ": 0.98, "effective_density_of_valence_states_at_300_K_per_cm3": 2.4e+19, "valence_top_at": "Γ", "distance_to_the_next_valence_band_eV": 0.0}, "structure": {"cell": {"a": 4.347, "b": 14.545, "c": 11.681}, "sites": [["Ca", "4c", 0, 0.234, 0.25], ["La", "4a", 0, 0, 0], ["Au", "4c", 0, 0.5282, 0.25], ["Te", "4c", 0, 0.9031, 0.25], ["Te", "8f", 0, 0.348, 0.571]], "relaxed_in": "r²SCAN+rVV10", "starting_structure": "a calculated one from the Alexandria database"}, "ground_state": {"method": "r²SCAN+rVV10", "program": "dft", "energy_above_hull_meV_per_atom": 86, "magnetic_order": "none"}, "run_times": {"this_property": ["r²SCAN+rVV10 single point with band energies, 6 runs (12 atoms, 24 k-points): from 11 s (bands at 40 k-points) to 45 s (bands at 213 k-points) on 16 vCPUs (AMD EPYC), summing to 2.4 min.", "r²SCAN+rVV10 single point with band energies (12 atoms, 24 k-points, bands at 1 k-point): 17 s on 4 vCPUs (AMD EPYC).", "BoltzTraP2, band interpolation and Boltzmann transport (12 atoms, 7 bands, 385 irreducible k-points): 16 s on 4 vCPUs (Intel Xeon).", "Together these used 41 vCPU-minutes."]}}